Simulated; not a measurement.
{"formula": "AlH3", "space_group": "Pnnm", "property": "band gap under pressure", "method": {"name": "r²SCAN, from cells of slightly less and more volume with the shape and atoms relaxed, at 0 K", "program": "dft", "known_error": "In our tests of r²SCAN on nine mostly stiff crystals without moments, the gap's dE/d ln V was on average 1.0 eV from the measured one and its dE/dP 7 meV per GPa, though a soft crystal's error per GPa can be many times that."}, "notes": ["The remaining notes are on the crystal's structure and ground state.", "A real form can lie above another if it is made at high pressure or temperature. DFT can also misrank two forms, as r²SCAN puts rutile above anatase, and hcp Co above bcc.", "The gap in r²SCAN is typically 20 to 30% too narrow, by our tests."], "values": {"gap_slope_with_pressure_meV_per_GPa": 58.9, "gap_slope_with_log_volume_eV": -2.77, "least_direct_gap_slope_with_log_volume_eV": -2.75, "hydrostatic_bulk_modulus_GPa": 47.0}, "measured": ["Measured on AlH3 (R-3c): bulk modulus 40 GPa.", "Measured on AlH3 (R-3c): bulk modulus 40 GPa (synchrotron powder XRD under pressure).", "Measured on AlH3 (R-3c): bulk modulus 47.9 GPa (298 K, DAC XRD compression)."], "structure": {"cell": {"a": 5.383, "b": 7.342, "c": 5.753}, "sites": [["Al", "2a", 0, 0, 0], ["Al", "4g", 0.2882, 0.4138, 0], ["H", "2c", 0, 0.5, 0], ["H", "4g", 0.1768, 0.1982, 0], ["H", "4g", 0.4009, 0.6377, 0], ["H", "8h", 0.2017, 0.9148, 0.2017]], "relaxed_in": "r²SCAN", "starting_structure": "a measured one from the Crystallography Open Database"}, "ground_state": {"method": "r²SCAN", "program": "dft", "energy_above_hull_meV_per_atom": 15, "band_gap_eV": 3.86, "magnetic_order": "none"}, "notes_on_the_results": {"notes": ["With 2% less and more volume (steps of 0.02 in ln V), and the shape and atoms relaxed, the pressure changes by +0.97 and −0.91 GPa, which is a bulk modulus of 47.0 GPa. Each 1% of volume changes a by 0.31%, b by 0.37% and c by 0.32%.", "The r²SCAN gap changes by +54 meV when squeezed and by −56 meV when stretched, so dE/d ln V is −2.77 eV and dE/dP is 58.9 meV per GPa.", "The least direct gap changes by +54 meV when squeezed and by −56 meV when stretched, so its dE/d ln V is −2.75 eV and its dE/dP is 58.4 meV per GPa.", "The remaining notes are on the crystal's structure and ground state.", "The crystal lies 15 meV per atom above another structure of this formula, one from the Materials Project in space group R-3c."]}, "run_times": {"this_property": ["r²SCAN relaxation in a fixed cell, 8 runs (24 atoms, 180 k-points): from 5 s (4 steps) to 20 s (5 steps) on 16 vCPUs, summing to 95 s.", "r²SCAN single point with band energies, 3 runs (24 atoms): from 6 s (54 k-points, bands at 45 k-points) to 7 s (48 k-points, bands at 45 k-points) on 16 vCPUs (Intel Xeon), summing to 19 s.", "Together these used 30 vCPU-minutes."]}}